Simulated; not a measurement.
{"material": "amorphous As₄₀Ge₂₅Se₃₅", "family": "selector and phase-change alloys", "design": {"base": "Ge", "second": "Se", "second_percent": 35, "third": "As", "third_percent": 40, "fourth": null, "fourth_percent": 0}, "nominal_atomic_percent": {"As": 40.0, "Ge": 25.0, "Se": 35.0}, "method": "One cell of this glass, which learned potentials quenched from the melt and DFT then relaxed. One cell's values scatter about the glass's. The melts were cooled under a load, which was chosen to bring six trial glasses near their measured densities. So fast a quench leaves more disorder than a real glass has, and the composition may really crystallise or unmix. VASP then calculated the cells in r²SCAN+rVV10 at one k-point, without spin. A learned potential proposes how the ions follow a strain or a field, and directions in which it slides are pinned. That can leave one cell's modulus a fifth too high. The moduli are Voigt's averages, an upper bound. Neighbours are counted within 0.4 Å of the sum of their covalent radii but not across four-membered rings, and their means are over the atoms. The mean bond length averages each kind of bond's median. The formation energy is from the elements' crystals and molecules, with no correction. The electrons' responses are plain r²SCAN's. The spectrum is of independent electrons on a finer mesh, with the empty bands raised by HSE06's shift. Tauc's line is fitted where α is 100,000 to 400,000 per cm. The index is at 1550 nm, from that spectrum alone. The index leaves out the defects' absorption, below the Tauc gap or under 0.25 eV in r²SCAN. A nearly gapless cell's index can be a fifth from the others'.", "check_against_measurements": {"summary": "Against measurements on chalcogenide films and glasses, this method's mean error, and its root-mean-square error in a change, were: density 3% low and 4% (32 cases, and 1 with no value); Young's modulus 14% low and 20% (32 cases); index 7% high and 11% (18 cases); dielectric constant κ 4% high and 24% (8 cases, and 2 with no value); Tauc gap 22% low and 29% (27 cases). Over amorphous materials of all sorts, they were 1% high and 2% for 50 bond lengths, and 1% high and 13% for 53 coordination numbers. Between like materials the Tauc gap did no better than predicting no change. There were too few cases to judge dielectric constant κ. No formation energy or thermal conductivity was compared.", "properties": {"density": {"bar": "met", "least_change_taken_as_resolved": "10%"}, "Young's modulus": {"bar": "missed, with an error in a change of 20%, against a bar of 13% and 44% for predicting no change", "least_change_taken_as_resolved": "22%"}, "refractive index": {"bar": "missed, with an error in a change of 11%, against a bar of 3.5% and 22% for predicting no change", "least_change_taken_as_resolved": "13%"}, "mean bond length": {"bar": "missed, with an error in a change of 2.7% among films, against a bar of 2% and 22% for predicting no change", "least_change_taken_as_resolved": "4%"}, "mean coordination number": {"bar": "missed, with an error in a change of 13% (15% among films), against a bar of 10% and 69% for predicting no change", "least_change_taken_as_resolved": "17%"}}, "failed": {"Tauc gap, between like materials": "an error in a change of 29%, against a bar of 9% and 24% for predicting no change"}}, "atoms_in_the_cell": {"As": 40, "Ge": 25, "Se": 35}, "density_g_per_cm3": 4.592, "youngs_modulus_gpa": 26.248, "mean_coordination": 2.92, "mean_bond_length_angstrom": 2.452, "formation_energy_ev_per_atom": -0.031, "bulk_modulus_gpa": 21.294, "shear_modulus_gpa": 10.138, "failures": [], "structure_from_the_learned_potential": {"cubic_cell_side_angstrom": 14.002, "positions_angstrom": {"As": [[11.027, 12.366, 0.943], [8.247, 9.374, 10.404], [8.578, 1.954, 7.555], [1.43, 6.623, 12.393], [10.487, 9.022, 12.81], [3.919, 13.189, 4.865], [7.509, 1.186, 4.063], [10.677, 3.128, 7.154], [6.488, 9.48, 8.611], [5.902, 1.329, 5.96], [1.763, 0.381, 5.626], [3.968, 6.744, 1.177], [11.431, 2.182, 0.951], [11.356, 11.1, 11.698], [12.037, 1.483, 8.476], [8.074, 6.844, 6.83], [7.868, 7.065, 0.928], [6.493, 6.985, 8.775], [11.6, 9.263, 1.065], [10.591, 4.595, 9.123], [0.491, 4.799, 0.995], [9.074, 12.157, 11.714], [10.497, 1.449, 12.776], [9.46, 0.83, 5.47], [7.106, 7.219, 3.33], [8.253, 6.939, 10.591], [6.975, 3.529, 6.524], [13.16, 5.773, 2.865], [13.424, 2.729, 11.697], [8.17, 10.082, 12.755], [4.833, 6.258, 3.48], [11.195, 13.581, 3.074], [2.532, 11.521, 3.765], [2.501, 12.931, 13.771], [10.975, 11.412, 4.234], [9.792, 10.604, 2.146], [9.664, 5.347, 1.33], [1.064, 6.506, 4.326], [7.891, 3.661, 4.224], [3.092, 12.414, 11.383]], "Ge": [[10.593, 12.136, 7.927], [2.337, 10.468, 7.35], [11.544, 6.082, 5.947], [5.9, 0.048, 12.821], [12.941, 4.512, 10.075], [5.675, 3.999, 3.249], [12.549, 3.936, 13.719], [9.205, 12.356, 5.793], [2.217, 13.937, 8.035], [4.354, 2.284, 4.36], [5.708, 9.207, 3.002], [9.747, 6.855, 8.648], [3.663, 6.481, 11.19], [13.115, 12.336, 7.52], [10.41, 10.318, 9.58], [9.339, 13.531, 13.684], [5.931, 5.652, 0.24], [3.505, 9.368, 4.2], [1.17, 6.874, 8.188], [2.255, 3.454, 9.512], [6.773, 11.451, 5.757], [2.498, 9.987, 11.107], [8.395, 2.941, 12.645], [13.636, 1.053, 1.126], [11.079, 7.153, 2.27]], "Se": [[10.341, 13.986, 9.407], [13.615, 13.668, 3.039], [5.367, 11.857, 11.96], [10.882, 5.556, 13.207], [1.71, 3.499, 11.844], [3.65, 5.331, 9.045], [2.349, 2.735, 5.541], [0.8, 11.346, 5.731], [10.429, 7.747, 4.456], [8.65, 3.908, 10.29], [4.799, 8.977, 0.798], [3.848, 12.111, 8.085], [0.324, 13.814, 13.179], [0.377, 13.296, 9.43], [11.521, 8.422, 8.594], [0.3, 3.962, 8.141], [13.682, 7.519, 6.041], [3.61, 1.552, 9.115], [3.946, 0.497, 2.85], [13.731, 6.764, 10.571], [3.766, 0.959, 13.364], [12.221, 4.271, 4.378], [7.042, 1.336, 11.231], [5.488, 5.162, 11.938], [1.286, 8.977, 12.882], [1.272, 2.716, 1.763], [7.235, 13.815, 0.77], [1.625, 8.391, 3.002], [3.501, 8.58, 6.498], [6.751, 11.298, 3.309], [12.739, 0.489, 6.426], [5.891, 3.396, 0.978], [8.167, 9.358, 6.804], [4.512, 8.698, 10.893], [1.035, 9.592, 9.156]]}}, "structure_relaxed_by_dft": {"cubic_cell_side_angstrom": 13.993, "positions_angstrom": {"As": [[11.083, 12.479, 0.85], [8.256, 9.258, 10.504], [8.618, 1.833, 7.611], [1.524, 6.53, 12.281], [10.463, 9.075, 12.83], [3.896, 13.191, 4.771], [7.566, 1.158, 4.07], [10.654, 3.17, 7.488], [6.56, 9.45, 8.675], [5.955, 1.269, 5.984], [1.759, 0.356, 5.589], [3.951, 6.643, 1.368], [11.318, 2.354, 0.741], [11.341, 11.125, 11.658], [12.086, 1.438, 8.621], [8.083, 6.669, 6.951], [7.833, 7.147, 0.949], [6.446, 6.949, 8.836], [11.614, 9.317, 1.046], [10.313, 4.312, 9.647], [0.339, 5.013, 0.906], [9.058, 12.154, 11.627], [10.376, 1.632, 12.54], [9.558, 0.831, 5.482], [7.166, 7.28, 3.389], [8.097, 6.783, 10.715], [7.054, 3.467, 6.578], [13.056, 5.783, 2.912], [13.378, 2.979, 11.483], [8.168, 10.154, 12.817], [4.926, 6.251, 3.625], [11.124, 13.772, 2.953], [2.484, 11.51, 3.674], [2.358, 12.972, 13.737], [11.027, 11.57, 4.118], [9.821, 10.716, 2.065], [9.618, 5.425, 1.313], [0.964, 6.485, 4.402], [7.973, 3.626, 4.286], [3.084, 12.373, 11.395]], "Ge": [[10.655, 12.061, 7.921], [2.434, 10.473, 7.312], [11.362, 6.082, 5.988], [5.841, 13.907, 12.905], [12.917, 4.66, 9.708], [5.758, 3.984, 3.318], [12.463, 4.128, 13.517], [9.288, 12.377, 5.793], [2.302, 13.921, 8.0], [4.405, 2.275, 4.385], [5.695, 9.24, 3.011], [9.71, 6.554, 8.87], [3.747, 6.47, 11.164], [13.199, 12.23, 7.558], [10.378, 10.218, 9.573], [9.388, 13.63, 13.527], [5.924, 5.644, 0.349], [3.492, 9.37, 4.152], [1.345, 6.716, 8.147], [2.372, 3.418, 9.465], [6.924, 11.316, 5.839], [2.484, 9.95, 11.066], [8.005, 2.885, 12.365], [13.548, 1.254, 0.948], [11.055, 7.239, 2.297]], "Se": [[10.373, 13.897, 9.471], [13.543, 0.042, 2.99], [5.218, 11.66, 12.375], [10.728, 5.728, 13.135], [1.742, 3.476, 11.772], [3.872, 5.24, 9.074], [2.339, 2.715, 5.435], [0.901, 11.299, 5.667], [10.514, 7.931, 4.482], [7.891, 3.898, 10.032], [4.69, 8.902, 0.844], [3.952, 12.108, 8.075], [0.265, 13.957, 13.034], [0.521, 13.275, 9.468], [11.431, 8.209, 8.753], [0.546, 3.924, 8.008], [13.617, 7.426, 6.21], [3.75, 1.531, 9.027], [4.005, 0.561, 2.781], [13.92, 6.781, 10.431], [3.748, 0.958, 13.377], [12.077, 4.283, 4.415], [6.864, 1.022, 11.126], [5.422, 5.073, 12.073], [1.334, 8.914, 12.852], [1.278, 2.924, 1.452], [7.331, 13.811, 0.761], [1.551, 8.359, 3.046], [3.665, 8.63, 6.441], [6.76, 11.333, 3.381], [12.729, 0.444, 6.549], [6.1, 3.391, 1.057], [8.226, 9.176, 6.871], [4.551, 8.707, 10.929], [1.11, 9.545, 9.075]]}}, "run_times": ["melt and quench on a learned NEP in LAMMPS, and an anneal on PET-MAD-S 1.6, 6 runs (100 atoms): 1,120 to 1,478 s each on 4 vCPUs (AMD EPYC).", "r²SCAN+rVV10 relaxation in VASP, 6 runs (100 atoms): 368 to 1,122 s each on 16 vCPUs (AMD EPYC, Intel Xeon).", "r²SCAN response to a field in VASP, 4 runs (100 atoms): 2,252 to 4,061 s each on 16 vCPUs (AMD EPYC, Intel Xeon).", "r²SCAN+rVV10 force constants in VASP, 4 runs (100 atoms): 419 to 735 s each on 16 vCPUs (AMD EPYC, Intel Xeon).", "r²SCAN+rVV10 elastic constants in VASP, 6 runs (100 atoms): 614 to 961 s each on 16 vCPUs (AMD EPYC, Intel Xeon).", "HSE06 levels in VASP, 4 runs (100 atoms): 115 to 214 s each on 16 vCPUs (AMD EPYC, Intel Xeon).", "r²SCAN optical spectrum in VASP, 4 runs (100 atoms): 337 to 696 s each on 16 vCPUs (Intel Xeon)."]}